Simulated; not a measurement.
{"formula": "Ba5Au4In", "space_group": "P4/mmm", "property": "relaxed structure and formation energy", "method": {"name": "r²SCAN", "program": "our DFT code", "known_error": "On alloys and other crystals with few anions or none in our tests, it missed measured formation enthalpies by 0.05 eV per atom and volumes by 1.5% on average. Its competing phases and elements may have used any of our builds. Put on one zero, their energies agreed within 0.13 meV per atom in nine of ten, but about one magnetic run in fifty ended in another state."}, "notes": ["A learned potential took the relaxation's first steps, and DFT finished it. No distortion of lower symmetry was looked for, except any that an order of spins or orbitals brings, so the crystal may be unstable against one.", "The values with spin–orbit coupling rest on a further run, with no atom moved. All the others leave it out. In our tests on six compounds, our DFT code and VASP differed by 0.01 eV per atom on average in the coupling's effect on the formation energy.", "The hull is built from a list of measured and predicted phases of these elements, in the same method. Most of those were relaxed by a learned potential and then loosely by DFT, which in a few left the potential's cell as it was.", "In our tests the cohesive energies of 22 transition metals missed by 0.4 eV per atom on average, and a compound carries its elements' errors in proportion.", "The states at the Fermi level are averaged over about 0.1 eV.", "A label such as Ba1 counts that element's sites, in the structure's order.", "The formation energy is relative to bcc Ba, fcc Au and tetragonal In.", "Our list of phases has no other structure of this formula, so none was compared."], "values": {"formation_energy_eV_per_atom": -0.71, "energy_above_hull_meV_per_atom": 36, "cohesive_energy_eV_per_atom": 3.34, "band_gap_eV": 0.0, "states_at_fermi_level_per_eV_per_atom": 0.79, "unenhanced_sommerfeld_coefficient_mJ_per_K2_per_mol_of_atoms": 1.86, "density_g_per_cm3": 7.99, "volume_Å3_per_atom": 33.03, "magnetic_order": "none", "formation_energy_with_spin_orbit_eV_per_atom": -0.698, "band_gap_with_spin_orbit_eV": 0.0, "states_at_fermi_level_with_spin_orbit_per_eV_per_atom": 0.79, "dimensions_of_bonding": 3, "is_polar": false, "nearest_neighbours_Å": {"Ba–Au": 3.46, "Ba–In": 3.67}, "neighbours": {"Ba1": "8 Au at 3.46 Å and 6 Ba (2 at 3.97 and 4 at 4.01 Å)", "Ba2": "8 Au at 3.46 Å and 6 Ba (1 at 3.97, 1 at 3.98 and 4 at 4.01 Å)", "Ba3": "4 Au at 3.47 Å, 4 In at 3.67 Å and 5 Ba (1 at 3.98 and 4 at 4.01 Å)", "Au1": "8 Ba at 3.46 Å", "Au2": "8 Ba (4 at 3.46 and 4 at 3.47 Å)", "In": "8 Ba at 3.67 Å"}, "shortest_distances_of_other_pairs_Å": {"Au–Au": 3.96}, "lowest_mixture_of_other_formulas": [{"formula": "BaAu", "space_group": "Pnma", "share_of_atoms": 0.8, "formation_energy_eV_per_atom": -0.789, "structure_is_from": "the Materials Project"}, {"formula": "BaIn", "space_group": "Cmcm", "share_of_atoms": 0.2, "formation_energy_eV_per_atom": -0.579, "structure_is_from": "the Materials Project"}], "energy_above_that_mixture_meV_per_atom": 36}, "structure": {"cell": {"a": 4.007, "c": 20.57}, "sites": [["Ba", "1a", 0, 0, 0], ["Ba", "2g", 0, 0, 0.1928], ["Ba", "2g", 0, 0, 0.3865], ["Au", "2h", 0.5, 0.5, 0.0962], ["Au", "2h", 0.5, 0.5, 0.289], ["In", "1d", 0.5, 0.5, 0.5]], "relaxed_in": "r²SCAN", "before_relaxation": {"source": "a calculated one from the Alexandria database", "space_group": "P4/mmm", "cell": {"a": 4.065, "c": 20.631}, "sites": [["Ba", "1a", 0, 0, 0], ["Ba", "2g", 0, 0, 0.1949], ["Ba", "2g", 0, 0, 0.3899], ["Au", "2h", 0.5, 0.5, 0.0972], ["Au", "2h", 0.5, 0.5, 0.2921], ["In", "1d", 0.5, 0.5, 0.5]]}}, "notes_on_the_results": {"notes": ["The relaxed crystal is itself among the listed phases, one from Alexandria.", "No lower state came from starting with parallel spins."]}, "run_times": {"relaxation_and_ground_state": ["The learned potential PET-MAD, first guess at the structure, which DFT may not use (10 atoms): 15 s on 4 vCPUs (Intel Xeon).", "Our DFT code, r²SCAN single point, 5 runs (10 atoms): from 11 s (98 k-points, light settings) to 22 s (324 k-points) on 4 vCPUs (AMD EPYC), summing to 91 s.", "Our DFT code, r²SCAN relaxation, 2 runs (10 atoms, 4 steps): 12 s (128 k-points) and 14 s (324 k-points) on 16 vCPUs (AMD EPYC).", "Our DFT code, r²SCAN single point with band energies (10 atoms, 128 k-points, bands at 96 k-points): 14 s on 16 vCPUs (AMD EPYC).", "Our DFT code, r²SCAN single point with density of states (10 atoms, 50 k-points, 400-point k-mesh for the density of states): 19 s on 4 vCPUs (AMD EPYC).", "Our DFT code, r²SCAN+SOC single point with density of states (10 atoms, 50 k-points, 400-point k-mesh for the density of states): 24 s on 16 vCPUs (AMD EPYC).", "Together these used 25 vCPU-minutes."]}}